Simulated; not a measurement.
{"formula": "CaIr2Ge2", "space_group": "I4/mmm", "property": "Seebeck coefficient against doping and temperature", "of": {"carriers": "electrons"}, "method": {"name": "Boltzmann equation at a constant relaxation time, on HSE06's bands with spin–orbit coupling, as our own script fitted them to its levels and r²SCAN's", "program": "The DFT code and BoltzTraP2 26.3.1", "known_error": "In our tests on five undoped semimetals at 300 K, it had the wrong sign in two, and missed the measured coefficients by 8 to 79 μV/K, while it gave another, Fe₂VAl, a false gap of about 1 eV. In later tests with the DFT code on ScAs and WSi₂, whose bands overlap by over 1 eV, it had the right signs, and missed their small coefficients by up to 7 μV/K. Our only test on a doped crystal whose bands overlap by over 0.1 eV in r²SCAN was Cu₃SbSe₄, which is really a semiconductor, and there it missed measured coefficients by up to 370 μV/K."}, "notes": ["Each mass is that of one parabolic band with as many electrons and the same conductivity or Seebeck coefficient. Those are of the electrons alone, and count the undoped crystal's own among them.", "The values without an axis are for grains of all orientations side by side.", "While one sign of carrier conducts, the coefficient depends on how the relaxation time changes with energy, and not on its length. The second set of values has scattering in proportion to the density of states, which in doped crystals missed measurements by more, nearly always falling short, and sometimes had the wrong sign. Among undoped semimetals it had the measured sign in CoSi, NbP, NbAs, TaAs and ScAs, but on r²SCAN's bands not in Fe₂VAl.", "Doping only moves the Fermi level in the static crystal's bands, which is crude at 10²¹ per cm³. Phonon drag and polarons are left out, and whether the crystal can be so doped or so heated isn't calculated."], "caution": "Some of these results are doubtful; see the notes after them.", "structure": {"cell": {"a": 4.16, "c": 10.355}, "sites": [["Ca", "2a", 0, 0, 0], ["Ir", "4d", 0, 0.5, 0.25], ["Ge", "4e", 0, 0, 0.375]], "relaxed_in": "r²SCAN", "starting_structure": "a calculated one from the Materials Project"}, "values": {"seebeck_coefficient_microvolt_per_K": null}, "ground_state": {"method": "r²SCAN", "program": "dft", "energy_above_hull_meV_per_atom": 0, "magnetic_order": "none"}, "notes_on_the_results": {"notes": ["The interpolation misses further points by about 13 meV, which is more than our check allows. So the figures are only a guide, and aren't counted as this crystal's values.", "The bands are r²SCAN's, corrected by a fit to HSE06's own levels at 64 k-points. Near the edges the fit misses a point that is left out of it by about 6 meV, on average.", "The bands have an overlap of 2.57 eV, against an overlap of 2.16 eV in r²SCAN with spin–orbit coupling. A narrow gap or an overlap can change much with the method, and these results with it.", "Within 0.3 eV of their bottom, the conduction bands have minima at the zone-boundary point k = (0.5, 0.5, 0.5) (2 valleys) and at a point near k = (0.41, 0.41, 0.02) (4 valleys, 0.28 eV higher). Here k is in the reciprocal axes of the conventional cell. Valleys with a barrier of under 15 meV between them count as one.", "BoltzTraP2 interpolated the bands from 824 k-points that symmetry leaves distinct, and misses further points in and around the overlap by about 13 meV.", "If the real crystal has a gap, even HSE06 may leave it too narrow or closed, since the structure was relaxed without one, which can move the bonds that set it.", "The undoped crystal's own electrons and holes change the coefficient by 10 μV/K or more up to 10²¹ per cm³ at 300 K, up to 10²¹ at 600 K and up to 10²¹ at 900 K, and the second set's often at heavier doping and lower temperature too. Those values hang on the overlap, and on giving electrons and holes the same relaxation time.", "The undoped values hang on the overlap, and the coefficient above all on the assumption that electrons and holes have the same relaxation time.", "The highest power factor is sought among the dopings of 10¹⁷ to 10²¹ per cm³ that give the coefficient the carriers' own sign, and leave the Fermi level within 0.5 eV of the overlap. At 300, 600 and 900 K it is still rising at one of those limits. At 300, 600 and 900 K its coefficient is under 100 μV/K in size, so the carriers' own conduction of heat would leave a poor thermoelectric."]}, "run_times": {"this_property": ["r²SCAN+SOC single point with band energies, 9 runs (5 atoms, 576 k-points): from 9 s (bands at 21 k-points) to 18 s (bands at 129 k-points) on 16 vCPUs (AMD EPYC), summing to 2.2 min.", "r²SCAN+SOC single point with band energies, 2 runs (5 atoms, 576 k-points): 20 s (bands at 12 k-points) and 20 s (bands at 10 k-points) on 4 vCPUs (AMD EPYC).", "Gaussian-process model of a hybrid's correction to the bands, 4 runs: 1 to 2 s each on 4 vCPUs (AMD EPYC), summing to 6 s.", "HSE06+SOC single point with band energies, 3 runs (5 atoms, 75 k-points, light settings): from 3.5 min (bands at 16 k-points) to 4.2 min (bands at 20 k-points) on 16 vCPUs (AMD EPYC), summing to 12 min.", "BoltzTraP2, band interpolation and Boltzmann transport (5 atoms, 8 bands, 824 irreducible k-points): 48 s on 4 vCPUs (AMD EPYC).", "BoltzTraP2, band interpolation and search for valleys (5 atoms, 8 bands, 824 irreducible k-points): 38 s on 4 vCPUs (AMD EPYC).", "Together these used 3.8 vCPU-hours."]}}